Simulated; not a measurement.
{"formula": "Li2NiPdCd2In2", "space_group": "P-4m2", "property": "relaxed structure and formation energy", "method": {"name": "r²SCAN", "program": "dft", "known_error": "On alloys and other crystals with few anions or none in our tests, it missed measured formation enthalpies by 0.05 eV per atom and volumes by 1.5% on average. Its competing phases and elements may have used any of our builds. Put on one zero, their energies agreed within 0.13 meV per atom in nine of ten, but about one magnetic run in fifty ended in another state."}, "notes": ["A learned potential took the relaxation's first steps, and DFT finished it. No distortion of lower symmetry was looked for, except any that an order of spins or orbitals brings, so the crystal may be unstable against one.", "The hull is built from a list of measured and predicted phases of these elements, in the same method. Most of those were relaxed by a learned potential and then loosely by DFT, which in a few left the potential's cell as it was.", "In our tests the cohesive energies of 22 transition metals missed by 0.4 eV per atom on average, and a compound carries its elements' errors in proportion.", "The states at the Fermi level are averaged over about 0.1 eV.", "A label such as Li1 counts that element's sites, in the structure's order.", "Our list of phases has no other structure of this formula, so none was compared."], "values": {"formation_energy_eV_per_atom": -0.355, "energy_above_hull_meV_per_atom": 14, "cohesive_energy_eV_per_atom": 2.71, "band_gap_eV": 0.0, "states_at_fermi_level_per_eV_per_atom": 0.32, "unenhanced_sommerfeld_coefficient_mJ_per_K2_per_mol_of_atoms": 0.76, "density_g_per_cm3": 7.96, "volume_Å3_per_atom": 16.52, "magnetic_order": "none", "dimensions_of_bonding": 3, "is_polar": false, "nearest_neighbours_Å": {"Li–Cd": 2.74, "Li–In": 2.74, "Ni–Cd": 2.74, "Pd–In": 2.82}, "neighbours": {"Li1": "4 Cd at 2.74 Å, 4 In at 2.74 Å, 4 Ni at 3.19 Å and 2 Pd at 3.24 Å", "Li2": "4 In at 2.82 Å, 4 Cd at 2.82 Å, 4 Pd at 3.19 Å and 2 Ni at 3.24 Å", "Ni": "4 Cd at 2.74 Å, 4 In at 2.74 Å and 6 Li (4 at 3.19 and 2 at 3.24 Å)", "Pd": "4 In at 2.82 Å, 4 Cd at 2.82 Å and 6 Li (4 at 3.19 and 2 at 3.24 Å)", "Cd": "4 Li (2 at 2.74 and 2 at 2.82 Å), 2 Ni at 2.74 Å, 2 Pd at 2.82 Å and 5 In (1 at 3.11 and 4 at 3.19 Å)", "In": "4 Li (2 at 2.74 and 2 at 2.82 Å), 2 Ni at 2.74 Å, 2 Pd at 2.82 Å and 5 Cd (1 at 3.11 and 4 at 3.19 Å)"}, "lowest_mixture_of_other_formulas": [{"formula": "LiPdCdIn", "space_group": "F-43m", "share_of_atoms": 0.375, "formation_energy_eV_per_atom": -0.492, "structure_is_from": "Alexandria"}, {"formula": "NiIn", "space_group": "P6/mmm", "share_of_atoms": 0.25, "formation_energy_eV_per_atom": -0.222, "structure_is_from": "the Materials Project"}, {"formula": "Li4Cd3In", "space_group": "P-4m2", "share_of_atoms": 0.25, "formation_energy_eV_per_atom": -0.306, "structure_is_from": "OQMD"}, {"formula": "LiPdCd2", "space_group": "Fm-3m", "share_of_atoms": 0.125, "formation_energy_eV_per_atom": -0.418, "structure_is_from": "the Materials Project"}], "energy_above_that_mixture_meV_per_atom": 14}, "structure": {"cell": {"a": 4.517, "c": 6.476}, "sites": [["Li", "1a", 0, 0, 0], ["Li", "1c", 0.5, 0.5, 0.5], ["Ni", "1b", 0.5, 0.5, 0], ["Pd", "1d", 0, 0, 0.5], ["Cd", "2g", 0, 0.5, 0.2396], ["In", "2g", 0, 0.5, 0.7599]], "relaxed_in": "r²SCAN", "before_relaxation": {"source": "a calculated one from the Open Quantum Materials Database", "space_group": "P-4m2", "cell": {"a": 4.546, "c": 6.482}, "sites": [["Li", "1a", 0, 0, 0], ["Li", "1c", 0.5, 0.5, 0.5], ["Ni", "1b", 0.5, 0.5, 0], ["Pd", "1d", 0, 0, 0.5], ["Cd", "2g", 0, 0.5, 0.2398], ["In", "2g", 0, 0.5, 0.7598]]}}, "notes_on_the_results": {"notes": ["The formation energy is relative to bcc Li, ferromagnetic fcc Ni, fcc Pd (ferromagnetic in r²SCAN, unlike the real metal; the moments lower that metal by about 10 meV per Pd atom), hcp Cd and tetragonal In.", "No lower state came from starting with parallel or opposed spins."]}, "run_times": {"relaxation_and_ground_state": ["The learned potential PET-OMat, first guess at the structure, which DFT may not use (8 atoms): 9 s on 4 vCPUs (Intel Xeon).", "r²SCAN single point, 9 runs: from 10 s (8 atoms, 64 k-points, spin-polarised) to 45 s (16 atoms, 128 k-points, spin-polarised, light settings) on 4 vCPUs (Intel Xeon), summing to 3.8 min.", "r²SCAN single point (16 atoms, 128 k-points, spin-polarised, light settings): 18 s on 16 vCPUs (Intel Xeon).", "r²SCAN relaxation (8 atoms, 256 k-points, 6 steps): 28 s on 4 vCPUs (Intel Xeon).", "r²SCAN relaxation (8 atoms, 640 k-points, 4 steps): 17 s on 16 vCPUs (Intel Xeon).", "r²SCAN single point with band energies (8 atoms, 360 k-points, bands at 160 k-points): 36 s on 4 vCPUs (Intel Xeon).", "Together these used 30 vCPU-minutes."]}}